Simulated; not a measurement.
{"formula": "ZnNiMnF6", "space_group": "P-31c", "property": "refractive index and optical absorption", "method": {"name": "r²SCAN+U by independent particles, moved to HSE06's gap, without excitons, local fields, phonons or spin–orbit coupling", "program": "dft", "known_error": "We have no test on magnets, and in our tests on 54 other crystals with direct gaps over 1.2 eV, it missed the refractive index measured below the gap by 3% on average."}, "notes": ["In a magnet one shift for all transitions is crude, and those within an ion's own shell, which colour many such crystals, are missing.", "The onsets share the error of HSE06's gap. In our tests on 44 magnetic insulators of 3d metals, HSE06 missed the measured gap, mostly an edge of absorption, by 0.7 eV on average, and was usually too wide.", "The remaining notes are on the crystal's structure and ground state.", "In our tests on five chlorides and bromides, the gap in r²SCAN with a U was up to 1.5 eV too narrow. We have tested no fluoride, whose gap may be several eV too narrow.", "r²SCAN+U can choose the wrong magnetic order, or give one to a crystal that really has none."], "structure": {"cell": {"a": 5.171, "c": 9.19}, "sites": [["Zn", "2c", "1/3", "2/3", 0.25], ["Ni", "2d", "2/3", "1/3", 0.25], ["Mn", "2b", 0, 0, 0], ["F", "12i", 0.003, 0.3434, 0.632]], "relaxed_in": "r²SCAN+U (U = 2.4 eV on Ni and 1.7 eV on Mn)", "starting_structure": "a calculated one from the Alexandria database"}, "values": {"refractive_index_at_long_wavelengths": 1.53, "electronic_permittivity": 2.34, "refractive_index_at_589_nm": 1.54, "refractive_index_at_589_nm_by_polarisation": {"across c": 1.55, "along c": 1.53}, "birefringence_at_long_wavelengths": 0.019, "birefringence_at_589_nm": 0.02, "abbe_number": 64, "onset_of_direct_absorption_at_1_per_μm_eV": 5.38, "onset_above_band_gap_eV": 0.64, "onset_of_direct_absorption_at_10_per_μm_eV": 5.45, "direct_absorption_at_589_nm_per_μm": 0, "efficiency_of_an_ideal_solar_cell_0.5_μm_thick_by_direct_absorption_percent": 0.0}, "ground_state": {"method": "r²SCAN+U", "program": "dft", "energy_above_hull_meV_per_atom": 10, "magnetic_order": "ferrimagnetic"}, "notes_on_the_results": {"notes": ["Every transition is moved up by 1.26 eV, which makes the least direct gap 4.74 eV, as in HSE06. That is also its band gap.", "The transition across r²SCAN+U's least direct gap, at Γ, is forbidden or nearly so: its Kane energy 2|p|²/m is under 0.01 eV. The first transition at that point whose mean Kane energy is 1 eV or more lies 2.83 eV higher.", "Direct absorption that is under 1 per μm, but can still matter in a thick piece, begins at the least direct gap of 4.74 eV.", "The polarisations' onsets lie close together: their spread, from where one reaches 1 per μm to where all do, is 0.01 eV.", "Up to 12 eV, the mean ε₂, smoothed by 0.1 eV, has peaks of 0.78 at 5.6 eV, 0.33 at 6.8 eV, 1.8 at 9.7 eV and 1.5 at 11.5 eV."]}, "run_times": {"this_property": ["HSE06 single point with band energies (18 atoms, 32 k-points, bands at 1 k-point, spin-polarised): 26 s on 16 vCPUs (AMD EPYC).", "r²SCAN+U single point with independent-particle optics (18 atoms, 196 k-points, 159 bands, k·p interpolation between the k-points, spin-polarised): 43 s on 16 vCPUs (AMD EPYC).", "r²SCAN+U single point with independent-particle optics (18 atoms, 196 k-points, 1 k-point for the optics, 48 empty bands, spin-polarised): 24 s on 16 vCPUs (AMD EPYC).", "Together these used 25 vCPU-minutes."]}}